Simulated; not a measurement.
{"formula": "LiSr3TaO6", "space_group": "R-3c", "property": "relaxed structure and formation energy", "method": {"name": "r²SCAN", "program": "dft", "known_error": "On oxides and halides in our tests, it missed measured formation enthalpies by 0.07 eV per atom and volumes by 1% on average. Its competing phases and elements may have used any of our builds. Put on one zero, their energies agreed within 0.13 meV per atom in nine of ten, but about one magnetic run in fifty ended in another state."}, "notes": ["A learned potential took the relaxation's first steps, and DFT finished it. No distortion of lower symmetry was looked for, except any that an order of spins or orbitals brings, so the crystal may be unstable against one.", "The values with spin–orbit coupling rest on a further run, with no atom moved. All the others leave it out.", "The hull is built from a list of measured and predicted phases of these elements, in the same method. Most of those were relaxed by a learned potential and then loosely by DFT, which in a few left the potential's cell as it was.", "In our tests the cohesive energies of 22 transition metals missed by 0.4 eV per atom on average, and a compound carries its elements' errors in proportion.", "The formation energy is relative to bcc Li, fcc Sr (ferromagnetic in r²SCAN, unlike the real metal; the moments lower that metal by about 8 meV per Sr atom), bcc Ta and O₂ molecules.", "Our list of phases has no other structure of this formula, so none was compared.", "In a wide-gap oxide of Ti, V, Nb, Ta, Mo or W, the gap in r²SCAN is typically 0 to 15% below the measured edge of absorption, by our tests."], "structure": {"cell": {"a": 9.81, "c": 11.176}, "sites": [["Li", "6a", 0, 0, 0.25], ["Sr", "18e", 0.3521, 0, 0.25], ["Ta", "6b", 0, 0, 0], ["O", "36f", 0.0246, 0.1761, 0.3957]], "relaxed_in": "r²SCAN", "before_relaxation": {"source": "a calculated one from the Materials Project", "space_group": "R-3c", "cell": {"a": 9.904, "c": 11.285}, "sites": [["Li", "6a", 0, 0, 0.25], ["Sr", "18e", 0.3523, 0, 0.25], ["Ta", "6b", 0, 0, 0], ["O", "36f", 0.0242, 0.1761, 0.3955]]}}, "values": {"formation_energy_eV_per_atom": -3.08, "energy_above_hull_meV_per_atom": 0, "cohesive_energy_eV_per_atom": 5.99, "band_gap_eV": 4.35, "gap_is_direct": true, "least_direct_gap_eV": 4.35, "density_g_per_cm3": 5.85, "volume_Å3_per_atom": 14.11, "magnetic_order": "none", "formation_energy_with_spin_orbit_eV_per_atom": -3.08, "band_gap_with_spin_orbit_eV": 4.34, "least_direct_gap_with_spin_orbit_eV": 4.34, "dimensions_of_bonding": 3, "is_polar": false, "nearest_neighbours_Å": {"Ta–O": 2.0, "Li–O": 2.3, "Sr–O": 2.47}, "neighbours": {"Li": "6 O at 2.30 Å [distorted LiO₆ trigonal prism]", "Sr": "8 O at 2.47 to 2.89 Å", "Ta": "6 O at 2.00 Å [TaO₆ octahedron]", "O": "1 Ta at 2.00 Å, 1 Li at 2.30 Å and 4 Sr at 2.47 to 2.89 Å"}, "shortest_distances_of_other_pairs_Å": {"Li–Ta": 2.79, "Sr–Ta": 3.32, "Li–Sr": 3.45, "Sr–Sr": 3.69}, "lowest_mixture_of_other_formulas": [{"formula": "Sr6Ta2O11", "space_group": "P1", "share_of_atoms": 0.576, "formation_energy_eV_per_atom": -3.219, "structure_is_by_analogy": true}, {"formula": "Li6Sr3Ta2O11", "space_group": "Pmma", "share_of_atoms": 0.333, "formation_energy_eV_per_atom": -2.814, "structure_is_from": "the Materials Project"}, {"formula": "SrO", "space_group": "Fm-3m", "share_of_atoms": 0.091, "formation_energy_eV_per_atom": -2.976, "structure_is_from": "the Materials Project"}], "energy_above_that_mixture_meV_per_atom": -19}, "notes_on_the_results": {"notes": ["Through its 6 O, Li shares faces with 2 Ta, edges with 9 Sr, and corners with 6 Sr. Through its 8 O, Sr shares faces with 4 Sr and 2 Ta, edges with 3 Li and 4 Sr, and corners with 2 Li, 4 Sr and 2 Ta. Through its 6 O, Ta shares faces with 2 Li and 6 Sr, and corners with 6 Sr.", "The relaxed crystal is itself among the listed phases, one from the Materials Project, and the Materials Project or the COD lists a sample in its space group.", "No moments survive from a start with parallel spins.", "The band gap is direct, at the zone-boundary point k = (0.5, 0.5, 0). Here k is in the reciprocal axes of the conventional cell."]}, "run_times": {"relaxation_and_ground_state": ["r²SCAN single point, 3 runs (22 atoms): from 9 s (3×3×3 k-mesh) to 22 s (128 k-points) on 4 vCPUs (AMD EPYC), summing to 47 s.", "r²SCAN relaxation (22 atoms, 32 k-points, 5 steps): 18 s on 4 vCPUs (AMD EPYC).", "r²SCAN single point with band energies, 2 runs (22 atoms, 32 k-points): 8 s (bands at 42 k-points) and 11 s (bands at 61 k-points) on 16 vCPUs (AMD EPYC).", "r²SCAN single point with band energies (22 atoms, 32 k-points, bands at 23 k-points): 19 s on 4 vCPUs (AMD EPYC).", "r²SCAN+SOC single point with band energies (22 atoms, 3×3×3 k-mesh, bands at 8 k-points): 11 s on 16 vCPUs (AMD EPYC).", "Together these used 14 vCPU-minutes."]}}